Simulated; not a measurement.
{"material": "amorphous SiO₂/largely crystalline HfO₂ with an oxide layer of 75% Ba and 25% Sc", "family": "dipole layers between amorphous silica and largely crystalline hafnia", "design": {"dopant": "Ba", "codopant": "Sc", "share": 25}, "added_cations_1e14_per_cm2": {"Ba": 5.44, "Sc": 1.81}, "method": "Learned potentials made this structure. NEP89 quenched the two films, and PET-MAD relaxed them, and then, with every mass set to 25 u, melted the middle of the stack at 5000 K, held it at 3200 K for 4.5 ps, cooled it to 1400 K in 9 ps and then to 100 K, and relaxed it. r²SCAN at 500 eV (PAW, Γ point, dipole correction) then relaxed it for up to 12 steps, towards 0.12 eV/Å. Atoms tagged 0 stayed where the potentials put them, and those tagged 2 moved as one body. The undoped stacks' and crystalline oxides' values were calculated beforehand in the DFT code, with the same PAW files. A threshold shift is the vacuum step of a blank, which is the same stack with a layer of HfO₂, less this stack's.", "check_against_measurements": "This method missed its check: for six elements, differences between mean shifts were 0.32 V off, where 0.25 was allowed and predicting no change gives 0.44. That supports a large change's direction, and not its size. The other quantities are unchecked. No measured shift was compared for Ba. Measured with Sc alone, in other stacks: −0.05 V for a whole film of its oxide, with fixed charge taken out (Adachi et al., ECS Transactions 11(4), 157, 2007).", "limits": "There is no silicon channel, gate metal or fixed charge, and the layer was put at the interface by hand. The potentials have no explicit long-range electrostatics. PET-MAD's energies favour large dipoles more than r²SCAN's do, so it probably exaggerates differences between layers. The slab's free faces can set its gap. The melt's height is fixed by an assumed volume for each oxide, which the added thickness mostly repeats.", "note": "This is one small glass. Its step scatters from glass to glass by 0.6 to 1.2 V, depending on the layer, so only the mean of many is a prediction. A state's shares are as the DFT code divides it among the atoms, and another division would give other shares.", "zero_of_the_shifts": "The blank only adds HfO₂ to HfO₂, which should shift nothing, yet its vacuum step lies 0.26 ± 0.05 V from that of the stack with no layer, for an unknown cause. So the zero of these shifts is unsure by about that much, and those from the blank were mostly more negative than the measured ones.", "threshold_shift_of_all_cells_V": {"mean": -1.13, "standard_error": 0.088, "cells": 126, "mean_from_the_stack_with_no_layer": -0.873}, "r2SCAN": {"vacuum_step_hafnia_less_silica_eV": 0.728, "slab_gap_eV": 3.296, "highest_filled_state_shares": {"Si": 0.0, "O": 0.96, "Hf": 0.04, "Ba": 0.0, "Sc": 0.0}, "lowest_empty_state_shares": {"Si": 0.36, "O": 0.62, "Hf": 0.0, "Ba": 0.02, "Sc": 0.0}, "threshold_shift_V": -1.349, "largest_force_left_eV_per_angstrom": 0.046, "dopants": {"Ba": {"effective_coordination_number": 5.5, "oxygen_bond_angstrom": 2.703, "share_of_its_oxygens_on_Si": 0.71, "share_of_its_oxygens_on_Hf": 0.52}, "Sc": {"effective_coordination_number": 5.28, "oxygen_bond_angstrom": 2.108, "share_of_its_oxygens_on_Si": 0.27, "share_of_its_oxygens_on_Hf": 0.73}}, "Si_O_Si_bridges": 40, "oxygens_on_one_Si": 16, "O_O_bonds": 0}, "structure_from_the_learned_potentials": {"cell_angstrom": [10.5, 10.5, 30.0], "elements": "Si O O Si Si O O O O Si O O O Si O Si O Si O O O O Si O Si Si Si Si O O Si O O O Si Si Si Si O O O O Si O O O Si O O O O O O O O Si O O O O O O O O O Si O Si O Si O Si O O O Hf O O Hf O Hf Hf Hf O O Hf Hf O Hf O O O Hf O Hf O O O O O Hf Hf O O Hf O Hf O O O O O O Hf Hf O O Hf O O O O O Hf O Hf O O O Hf O Hf O O O Hf Hf O O Hf O O O O O Ba Sc Ba O O Ba Ba Sc O O O O O O Ba Ba", "tags": "01111010111010101101110001110011001101001000010100111111110111100010000121221121212121122221121111212221221111211112212212112222221221121211212111111111111111111", "positions_angstrom": [[6.169, 8.598, 8.685], [0.718, 10.046, 11.847], [9.869, 3.227, 9.876], [9.989, 0.616, 11.908], [0.963, 6.014, 12.851], [3.147, 6.063, 6.926], [3.117, 1.887, 12.299], [7.966, 6.501, 6.182], [4.787, 8.077, 9.549], [6.379, 7.68, 15.951], [4.552, 1.909, 15.285], [3.481, 0.656, 8.345], [9.155, 4.259, 14.801], [1.668, 5.991, 7.616], [6.255, 8.134, 12.128], [1.436, 3.488, 6.316], [4.928, 1.234, 10.374], [3.782, 2.377, 10.979], [7.749, 8.847, 8.876], [0.038, 0.572, 15.517], [4.763, 3.69, 11.065], [2.52, 8.74, 10.409], [9.06, 3.06, 6.662], [9.16, 4.525, 7.307], [2.323, 1.757, 8.533], [10.294, 3.599, 11.411], [8.874, 5.104, 13.515], [1.01, 8.656, 11.052], [2.502, 4.258, 5.303], [5.231, 5.897, 5.526], [8.909, 7.873, 9.599], [8.936, 4.136, 12.138], [0.892, 1.212, 9.054], [1.892, 6.64, 9.095], [7.074, 6.846, 11.814], [4.241, 3.09, 16.453], [6.396, 6.218, 6.669], [3.283, 7.404, 9.81], [6.425, 4.864, 7.607], [9.197, 1.808, 7.696], [1.254, 7.41, 12.051], [5.918, 7.503, 7.525], [6.14, 3.351, 7.03], [2.119, 2.193, 6.98], [5.834, 2.175, 8.099], [3.621, 6.135, 10.74], [3.899, 4.96, 5.953], [4.656, 5.482, 12.983], [10.445, 3.09, 5.722], [4.702, 3.563, 6.281], [1.859, 5.616, 14.084], [2.844, 2.765, 9.684], [0.927, 4.694, 11.767], [0.151, 2.138, 12.098], [7.444, 5.925, 13.197], [4.796, 5.277, 11.422], [6.268, 5.738, 10.899], [9.208, 0.796, 10.384], [7.493, 2.953, 6.147], [5.92, 0.936, 13.276], [8.417, 7.185, 10.965], [10.312, 8.596, 9.956], [2.725, 2.86, 16.949], [9.209, 6.753, 8.513], [0.376, 6.528, 6.695], [5.028, 0.92, 8.764], [8.91, 0.329, 13.026], [9.854, 1.72, 9.178], [5.696, 10.062, 8.264], [9.309, 6.097, 7.065], [1.32, 4.409, 7.676], [6.083, 1.881, 14.554], [7.336, 10.175, 22.879], [0.358, 9.404, 19.275], [2.083, 2.44, 24.644], [5.587, 3.811, 23.169], [3.83, 7.038, 19.012], [9.273, 9.349, 17.203], [3.838, 6.395, 24.272], [2.067, 4.17, 20.997], [2.086, 3.81, 23.171], [5.782, 5.312, 14.585], [9.086, 9.061, 23.172], [3.868, 1.706, 19.089], [5.589, 5.249, 24.695], [7.456, 0.264, 20.79], [0.372, 5.413, 20.376], [7.335, 7.649, 22.688], [0.338, 6.396, 24.272], [0.334, 7.648, 22.687], [9.086, 7.691, 24.645], [7.472, 7.09, 19.456], [5.592, 8.098, 19.487], [5.588, 10.5, 24.695], [2.124, 2.867, 19.137], [7.107, 4.249, 19.125], [9.079, 4.757, 21.084], [9.003, 9.241, 21.034], [2.083, 7.69, 24.647], [4.029, 9.578, 19.198], [2.086, 9.06, 23.173], [7.338, 6.396, 24.271], [3.831, 7.648, 22.688], [10.053, 6.731, 19.055], [0.336, 1.147, 24.269], [0.336, 10.174, 22.881], [0.387, 0.432, 20.618], [1.913, 6.725, 20.556], [5.529, 4.171, 21.126], [5.777, 8.062, 17.405], [0.332, 2.398, 22.685], [6.411, 3.41, 14.1], [7.208, 9.712, 19.1], [0.552, 10.283, 17.28], [7.206, 5.466, 20.679], [9.086, 10.499, 24.695], [3.83, 2.398, 22.686], [5.431, 3.117, 19.388], [0.338, 4.925, 22.882], [2.087, 10.498, 24.696], [2.059, 1.526, 20.761], [5.584, 2.441, 24.641], [0.786, 1.331, 18.582], [3.654, 5.678, 20.606], [2.089, 5.248, 24.697], [3.837, 1.147, 24.27], [9.084, 2.441, 24.641], [3.837, 4.924, 22.882], [5.584, 7.691, 24.643], [9.087, 3.812, 23.169], [9.105, 1.304, 20.496], [7.337, 1.148, 24.268], [3.836, 10.174, 22.882], [3.782, 4.319, 19.099], [7.232, 1.277, 15.543], [5.586, 9.062, 23.171], [3.874, 0.404, 20.689], [7.332, 2.4, 22.685], [5.86, 1.431, 20.447], [8.995, 8.448, 19.078], [9.088, 5.25, 24.695], [5.602, 9.431, 21.137], [7.337, 4.927, 22.879], [5.466, 6.608, 20.866], [2.007, 8.94, 17.26], [5.421, 0.128, 17.239], [8.624, 10.378, 15.118], [1.675, 2.756, 14.351], [9.928, 6.295, 13.29], [5.062, 7.297, 14.999], [2.834, 6.612, 16.389], [8.89, 4.595, 17.326], [2.289, 8.408, 19.354], [7.099, 6.198, 15.952], [5.556, 2.894, 17.364], [2.199, 9.546, 21.067], [0.652, 4.249, 18.781], [7.176, 8.937, 15.327], [4.325, 4.537, 15.722], [7.094, 2.309, 11.589], [4.46, 9.462, 12.903]]}, "structure_after_r2SCAN": {"cell_angstrom": [10.5, 10.5, 30.0], "elements": "Si O O Si Si O O O O Si O O O Si O Si O Si O O O O Si O Si Si Si Si O O Si O O O Si Si Si Si O O O O Si O O O Si O O O O O O O O Si O O O O O O O O O Si O Si O Si O Si O O O Hf O O Hf O Hf Hf Hf O O Hf Hf O Hf O O O Hf O Hf O O O O O Hf Hf O O Hf O Hf O O O O O O Hf Hf O O Hf O O O O O Hf O Hf O O O Hf O Hf O O O Hf Hf O O Hf O O O O O Ba Sc Ba O O Ba Ba Sc O O O O O O Ba Ba", "tags": "01111010111010101101110001110011001101001000010100111111110111100010000121221121212121122221121111212221221111211112212212112222221221121211212111111111111111111", "positions_angstrom": [[6.169, 8.598, 8.685], [0.623, 10.052, 11.874], [9.846, 3.236, 9.878], [9.913, 0.647, 11.911], [0.951, 6.039, 12.857], [3.147, 6.063, 6.926], [3.001, 1.754, 12.244], [7.966, 6.501, 6.182], [4.753, 8.09, 9.505], [6.141, 8.078, 15.944], [4.426, 2.293, 15.254], [3.481, 0.656, 8.345], [9.007, 4.467, 14.867], [1.668, 5.991, 7.616], [6.257, 8.211, 11.908], [1.436, 3.488, 6.316], [4.935, 1.28, 10.365], [3.734, 2.351, 11.008], [7.749, 8.847, 8.876], [-0.127, 0.877, 15.483], [4.64, 3.701, 11.258], [2.492, 8.762, 10.398], [9.06, 3.06, 6.662], [9.16, 4.525, 7.307], [2.323, 1.757, 8.533], [10.254, 3.636, 11.422], [8.816, 5.223, 13.518], [0.995, 8.681, 11.074], [2.502, 4.258, 5.303], [5.231, 5.897, 5.526], [8.912, 7.877, 9.595], [8.913, 4.205, 12.169], [0.892, 1.212, 9.054], [1.892, 6.64, 9.095], [7.045, 6.874, 11.741], [4.11, 3.459, 16.435], [6.396, 6.218, 6.669], [3.265, 7.426, 9.813], [6.425, 4.864, 7.607], [9.197, 1.808, 7.696], [1.275, 7.427, 12.052], [5.918, 7.503, 7.525], [6.14, 3.351, 7.03], [2.119, 2.193, 6.98], [5.834, 2.175, 8.099], [3.617, 6.108, 10.656], [3.899, 4.96, 5.953], [4.606, 5.785, 12.965], [10.445, 3.09, 5.722], [4.702, 3.563, 6.281], [1.808, 5.622, 14.107], [2.868, 2.776, 9.662], [0.901, 4.715, 11.77], [0.074, 2.167, 12.096], [7.422, 6.094, 13.183], [4.747, 5.315, 11.464], [6.252, 5.67, 10.923], [9.185, 0.798, 10.362], [7.493, 2.953, 6.147], [5.828, 1.279, 13.265], [8.416, 7.126, 10.916], [10.309, 8.594, 9.958], [2.576, 3.283, 16.888], [9.209, 6.753, 8.513], [0.376, 6.528, 6.695], [5.028, 0.92, 8.764], [8.796, 0.419, 13.006], [9.854, 1.72, 9.178], [5.696, 10.062, 8.264], [9.309, 6.097, 7.065], [1.32, 4.409, 7.676], [5.962, 2.239, 14.538], [7.075, 10.612, 22.878], [0.102, 9.807, 19.258], [1.822, 2.877, 24.643], [5.326, 4.248, 23.168], [3.595, 7.45, 19.029], [9.014, 9.724, 17.156], [3.577, 6.832, 24.271], [1.825, 4.582, 20.991], [1.825, 4.247, 23.17], [5.714, 5.658, 14.586], [8.825, 9.498, 23.17], [3.617, 2.141, 19.114], [5.328, 5.686, 24.694], [7.214, 0.694, 20.801], [0.133, 5.816, 20.396], [7.074, 8.086, 22.686], [0.077, 6.833, 24.271], [0.072, 8.085, 22.686], [8.825, 8.128, 24.644], [7.227, 7.519, 19.49], [5.343, 8.512, 19.505], [5.327, 10.936, 24.693], [1.881, 3.266, 19.136], [6.827, 4.716, 19.121], [8.823, 5.178, 21.071], [8.765, 9.675, 21.03], [1.822, 8.126, 24.646], [3.776, 10.001, 19.183], [1.824, 9.497, 23.172], [7.077, 6.833, 24.27], [3.57, 8.085, 22.687], [9.799, 7.139, 19.081], [0.075, 1.584, 24.268], [0.075, 10.611, 22.88], [0.132, 0.829, 20.626], [1.667, 7.135, 20.556], [5.255, 4.605, 21.124], [5.54, 8.44, 17.393], [0.071, 2.835, 22.684], [6.304, 3.757, 14.079], [6.977, 10.122, 19.105], [0.331, 10.612, 17.275], [6.947, 5.893, 20.701], [8.825, 10.936, 24.694], [3.569, 2.835, 22.684], [5.179, 3.551, 19.398], [0.077, 5.362, 22.881], [1.826, 10.935, 24.694], [1.782, 1.947, 20.762], [5.323, 2.878, 24.639], [0.606, 1.706, 18.519], [3.413, 6.085, 20.62], [1.828, 5.685, 24.695], [3.576, 1.584, 24.269], [8.822, 2.878, 24.64], [3.576, 5.361, 22.88], [5.323, 8.127, 24.642], [8.826, 4.249, 23.168], [8.862, 1.72, 20.454], [7.076, 1.584, 24.267], [3.575, 10.611, 22.88], [3.534, 4.751, 19.069], [7.096, 1.64, 15.539], [5.325, 9.499, 23.169], [3.611, 0.812, 20.686], [7.071, 2.837, 22.683], [5.634, 1.851, 20.412], [8.741, 8.86, 19.089], [8.826, 5.686, 24.694], [5.346, 9.864, 21.129], [7.076, 5.364, 22.878], [5.212, 7.046, 20.89], [1.737, 9.227, 17.251], [5.31, 0.548, 17.308], [8.442, 10.691, 15.144], [1.559, 2.826, 14.385], [9.914, 6.364, 13.249], [4.863, 7.623, 14.971], [2.686, 6.817, 16.524], [8.672, 5.025, 17.384], [2.035, 8.804, 19.358], [6.967, 6.654, 15.921], [5.379, 3.215, 17.394], [1.94, 9.967, 21.056], [0.425, 4.673, 18.777], [6.841, 9.364, 15.255], [4.315, 4.922, 15.776], [7.07, 2.458, 11.542], [4.608, 9.59, 13.004]]}, "run_times": ["melt and quench of 2 cells with the learned potential PET-MAD, 64 runs (161 atoms): 2,143 to 4,355 s each on 4 vCPUs (AMD EPYC, Intel Xeon).", "r²SCAN relaxation, 127 runs (161 atoms): 105 to 1,159 s each on 16 vCPUs (AMD EPYC, Intel Xeon).", "HSE06 single point, 4 runs (161 atoms): 403 to 1,160 s each on 16 vCPUs (AMD EPYC, Intel Xeon)."]}